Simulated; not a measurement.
{"formula": "TiO2", "space_group": "I4_1/amd", "property": "point defect", "of": {"defect": "interstitial Fe"}, "method": {"name": "HSE06 supercell at one k-point, with the atoms relaxed from where r²SCAN left them after a search in PBEsol, and corrected for its size, with r²SCAN's changes of energy in a larger supercell of 144 atoms", "program": "VASP 6.6.1, with our DFT code for the band gap and the permittivities, and pydefect 0.10.1 for the correction", "known_error": "Twelve levels of V to Ni in five semiconductors, none an oxide or halide, lay 0.2 eV too near the valence band on average and up to 0.75; those tests had no larger supercell and no relaxation in the hybrid. This method failed a later check on impurities of many sorts, though it would have passed without the cases in Ge. It missed 11 of 52 measured levels, and we allowed at most a fifth. With each missed one put at a band edge, it was off by 17% of the gap on average, and a guess of mid-gap by 24%. That leaves out 54 more, which it hadn't settled or hadn't been run for. Of the 33 in hosts other than Ge it missed 2, and was off by 9%, against that guess's 24%."}, "notes": ["Charges from +4 to 0 were calculated, in a supercell of 72 atoms whose images lie 9.6 Å apart. There, at one mean-value k-point, away from Γ, VASP relaxed 31 defect structures with PBEsol, and then, with r²SCAN, the best at each charge that the defect held. A relaxation stops, often at its first step in the second functional, once it is predicted to gain under 4 meV more in the first or 8 meV in the second, and that gain is counted. One that runs out of steps may have up to 50 meV left. The size correction (after Kumagai and Oba) uses a static permittivity of 27 to 57 by axis.", "Where Fe has a partly filled d or f shell, its levels are less sure, since its starting structures and spins come from semilocal functionals, and a hybrid too can misplace such a shell.", "No charge more positive than +4 was calculated, though it may reach one, so a level may be missing. Only its likeliest places were calculated, so a lower one may have been missed. Only the nearest neighbours are listed, so longer bonds may be left out.", "In such a compound of Ti, HSE06's gap may be too wide as well as too narrow, and the levels' depths err with it.", "The remaining notes are on the crystal's structure and ground state.", "The gap in r²SCAN is typically 20 to 30% too narrow, by our tests."], "caution": "Some of these results are doubtful; see the notes after them.", "structure": {"origin_choice": 2, "cell": {"a": 3.778, "c": 9.583}, "sites": [["Ti", "4a", 0, 0.75, 0.125], ["O", "8e", 0, 0.25, 0.0823]], "relaxed_in": "r²SCAN", "starting_structure": "a measured one from the Crystallography Open Database"}, "values": {"host_band_gap_eV": 3.68, "stable_charges": [4, 3, 2, 1, 0], "further_charges_may_be_stable": true, "transition_levels": [{"charges": "+4/+3", "above_valence_band_eV": 1.24, "below_conduction_band_eV": 2.44}, {"charges": "+3/+2", "above_valence_band_eV": 2.64, "below_conduction_band_eV": 1.04}, {"charges": "+2/+1", "above_valence_band_eV": 3.62, "below_conduction_band_eV": 0.06}, {"charges": "+1/0", "above_valence_band_eV": null, "below_conduction_band_eV": null}], "capture_of_a_carrier": {"charge_before": 4, "captures": "electron", "zero_phonon_line_eV": 2.44, "relaxation_energy_eV": 1.11, "mean_phonon_energy_meV": 86, "huang_rhys_factor": 12.8, "classical_barrier_to_nonradiative_capture_eV": 0.4, "emission_peak_if_radiative_eV": 1.33, "emission_width_at_300_K_eV": 0.75}}, "ground_state": {"method": "r²SCAN", "program": "our DFT code", "energy_above_hull_meV_per_atom": 0, "magnetic_order": "none"}, "notes_on_the_results": {"notes": ["VASP then relaxed the perfect cell and six of the defect's structures in HSE06, on the same lattice. The perfect cell's atoms moved by up to 0.01 Å, which gained 0.04 eV, and the defect's structures were given the same moves beforehand. The valence-band top is the perfect cell's highest level, moved by r²SCAN's step from its k-point to the true top. The gap of 3.68 eV is HSE06's by our DFT code on r²SCAN's structure, plus the 0.04 eV by which relaxing widened it at the cell's k-point.", "With r²SCAN, VASP also relaxed the states that are stable or nearly so in a larger supercell, of 144 atoms whose images lie 12.2 Å apart, and corrected them likewise. That changed their energies by +0.11 eV at +4, +0.03 eV at +3, +0.02 eV at +2 and −0.04 eV at +1. HSE06 wasn't run in that cell, and its energies at those charges are given the same changes.", "As the Fermi level rises through the gap, the defect's charge goes from +4 to +3, then +2, then +1, then 0. (+4/+3) lies 1.24 eV above the valence-band top and 2.44 eV below the conduction-band bottom. (+3/+2) lies 2.64 eV above the valence-band top and 1.04 eV below the conduction-band bottom. (+2/+1) lies 3.62 eV above the valence-band top and 0.06 eV below the conduction-band bottom. (+1/0) isn't settled: at a charge of 0, a further electron may well be held like the one before it, but this method can't show by how much. It isn't known whether the defect can turn negative.", "Counting from the valence-band top, the study from r²SCAN's energies, in HSE06's gap of 3.64 eV on r²SCAN's structure, has (+4/+3) at 1.71 eV; (+3/+2) at 2.55 eV; (+2/+1) at 3.11 eV; (+1/0) not settled.", "At a charge of +2, with four unpaired electrons and 88% of the atoms' spin on one Fe, it has 5 O at 1.98 to 2.06 Å. At a charge of +1, with three unpaired electrons and 76% of the atoms' spin on one Fe, it has 5 O at 2.03 to 2.07 Å. At a charge of +3, with five unpaired electrons and 84% of the atoms' spin on one Fe, it has 5 O at 1.92 to 1.96 Å. At a charge of +4, with four unpaired electrons and 88% of the atoms' spin on one Fe, it has 5 O at 1.79 to 1.90 Å.", "The defect's own relaxation in HSE06 gained 0.03 eV at +4, 0.02 eV at +3, 0.02 eV at +2, 0.02 eV at +1 and 0.06 eV at 0.", "At a charge of +4 the defect can capture an electron from the conduction-band bottom, which frees 2.44 eV. The atoms then move, by 1.9 amu^½ Å in mass-weighted distance, and give 1.11 eV to phonons, so the emission peaks at 1.33 eV. Of that relaxation, 0.23 eV is the correction for the cell's size, mostly for the ions' polarisation beyond it. The motion and its forces are only those within the cell. By the forces that set off that motion, the phonons' mean energy is 86 meV, and so the Huang–Rhys factor is 13. That makes the band 0.73 eV wide at half its height in the cold, and 0.75 eV at 300 K. The two states' parabolas cross 0.40 eV up, which is the classical barrier to capture without light. Any error in HSE06's gap passes into these energies. Stiff modes rule the phonons' mean energy, so the Huang–Rhys factor is a lower bound. This isn't the light of a transition within Fe's own d or f shells, which wasn't calculated. In our one test, HSE06 put the emission of C in GaN 0.6 eV too low.", "These further numbers aren't settled. Another state at a charge of 0 isn't counted, since some of the charge is in a band. If it is counted, then by HSE06's own states, at +4, +3, +2, +1 and 0, (+1/0) lies 0.19 eV inside the conduction band. The energy of so spread an electron depends on the cell. At its one k-point, the perfect crystal's lowest empty level lies 0.39 eV above the conduction-band bottom, and the electron gains up to 0.16 eV by exchange with itself.", "The functionals r²SCAN and HSE06 agree that this defect can turn positive (a donor level), and that it is stable at a charge of +4, +3, +2, +1 and 0. A level counts here however deep it is, and needn't dope the crystal. Further charges may be stable in each. Of the levels that can be compared, (+4/+3) differs most: r²SCAN and HSE06 put it 47% and 34% of the way up their gaps, and differ by 13% of the gap. Levels that aren't settled in r²SCAN or HSE06 are left out of this comparison, and the functionals may differ more on those. These results aren't independent: the hybrid starts from r²SCAN's structures and spins and tries no other charge, and r²SCAN takes HSE06's band edges. The defect wasn't calculated in DD-RSH-CAM.", "Across a series of dopants between the atoms in this crystal, r²SCAN, HSE06 and DD-RSH-CAM mostly agree on the trend of the levels that all three give as values. Among 14 dopants, 55 pairs of those levels have the same charges and lie at least 5% of the gap apart in some functional, and all three put 48 of these pairs in the same order. That leaves out any level that one of them doesn't settle, on which they may agree less. On whether a dopant can turn positive, negative, both or neither anywhere in the gap, they agree for 9 of the 9 whose stable charges all three give."]}, "run_times": {"this_property": ["Our DFT code, r²SCAN single point (6 atoms, 147 k-points): 3 s on 4 vCPUs (AMD EPYC).", "Our DFT code, HSE06 single point with band energies (6 atoms, 147 k-points, bands at 5 k-points): 23 s on 16 vCPUs (AMD EPYC).", "Our DFT code, r²SCAN single point with band energies (6 atoms, 243 k-points, bands at 4 k-points): 7 s on 4 vCPUs (AMD EPYC).", "Our DFT code, r²SCAN DFPT Γ-point phonons, permittivity and Born charges with their ground state (6 atoms, 200 k-points, further k-points of its own for the field's response): 23 s on 4 vCPUs (Intel Xeon).", "pydefect, finite-size charge corrections, 42 runs: 1 to 3 s each on 4 vCPUs (AMD EPYC), summing to 85 s.", "Its runs, timed or not, include those on the perfect crystal, and the semilocal search for the defect's structures."]}}